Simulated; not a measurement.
{"formula": "MgCoFeO4", "space_group": "P4_122", "property": "effective masses", "method": {"name": "r²SCAN+U without spin–orbit coupling or phonons, as the bare bands' conductivity masses, averaged over each edge's carriers at 300 K", "program": "The DFT code and BoltzTraP2 26.3.1"}, "notes": ["A carrier's mass is the harmonic mean over directions.", "The distance to the next band is the least at one k-point, among the states within 0.1 eV of the edge.", "The masses are averaged over magnetic domains.", "The moments are held in their order, which a real crystal may have lost at 300 K. Another order, even of nearly the same energy, can halve or double a heavy mass.", "Values are capped at 50 mₑ. A heavier mass is only rough, and the interpolation's noise can make it far too light.", "These masses can depend strongly on the U, and with the same U two codes differed by a quarter in one of our tests. Real carriers in such a crystal may hop as small polarons, which are left out.", "The remaining notes are on the crystal's structure and ground state.", "In our tests on oxides, the gap in r²SCAN with a U missed measured ones by 0.5 eV on average, and was about as often too wide as too narrow.", "r²SCAN+U can choose the wrong magnetic order, or give one to a crystal that really has none."], "caution": "Some of these results are doubtful; see the notes after them.", "structure": {"cell": {"a": 5.817, "c": 8.189}, "sites": [["Mg", "4a", 0, 0.2524, 0], ["Co", "4b", 0.5, 0.253, 0], ["Fe", "4c", 0.2524, 0.2524, 0.375], ["O", "8d", 0.0207, 0.2636, 0.7494], ["O", "8d", 0.2635, 0.4855, 0.9847]], "relaxed_in": "r²SCAN+U (U = 2.3 eV on Co and 2.5 eV on Fe)", "starting_structure": "a calculated one from the Open Quantum Materials Database"}, "values": {"electron_mass_mₑ": 16, "electron_masses_by_direction_mₑ": {"in the ab plane": 11, "along c": "over 50"}, "electron_density_of_states_mass_mₑ": 15, "effective_density_of_conduction_states_at_300_K_per_cm3": 1.4e+21, "distance_to_the_next_conduction_band_of_its_spin_eV": 0.0, "hole_mass_mₑ": 7.6, "hole_masses_by_direction_mₑ": {"in the ab plane": 9.9, "along c": 5.2}, "hole_density_of_states_mass_mₑ": 7.4, "effective_density_of_valence_states_at_300_K_per_cm3": 5.1e+20, "distance_to_the_next_valence_band_of_its_spin_eV": 0.0}, "ground_state": {"method": "r²SCAN+U", "program": "dft", "energy_above_hull_meV_per_atom": 20, "magnetic_order": "antiferromagnetic"}, "notes_on_the_results": {"notes": ["Electrons: 11.0 mₑ in the ab plane and 110 along c, with a harmonic mean of 15.7. Their density-of-states mass, with all bands and valleys, is 14.8 mₑ. At the edge's own wavevector, the next band of its spin lies 0.04 eV higher. Among the states within 0.1 eV of the edge, that vertical distance falls to zero.", "The magnetic cell is twice as large as the crystal's primitive cell. That folds the bands, so the next band can be the same one, brought from another wavevector."], "on_the_method": {"known_error": "We have no test on magnets or on bands as narrow as its electrons' and holes', whose masses depend strongly on the functional and the U, and whose real carriers often hop as small polarons."}}, "run_times": {"this_property": ["r²SCAN+U single point with band energies, 8 runs (56 atoms, 96 k-points, spin-polarised): from 4.9 min (bands at 1 k-point) to 26 min (bands at 138 k-points) on 16 vCPUs (Intel Xeon), summing to 97 min.", "BoltzTraP2, band interpolation and Boltzmann transport (56 atoms, 42 bands, 251 irreducible k-points): 13 s on 4 vCPUs (AMD EPYC).", "Together these used 26 vCPU-hours."]}}